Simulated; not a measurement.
{"formula": "CaYCuSe3", "space_group": "Cmcm", "property": "dielectric response", "method": {"name": "r²SCAN perturbation theory, at 0 K", "program": "dft", "known_error": "In our tests against measurements, in r²SCAN, electronic permittivities over 5, in transition metals' compounds, were typically 16% too high (12 crystals), and static ones under 20 in those compounds were 13% off (10, mostly measured at room temperature)."}, "notes": ["In our tests on crystals that have gaps under 1.5 eV and no Pb or Bi, the electronic permittivity was up to 40% off.", "Our six compounds of Cu had electronic permittivities 15 to 38% too high.", "The indices and the reflectance, at normal incidence, hold well below the gap and above the vibrations, and the polarisability is by Clausius and Mossotti's relation. A single permittivity is a mean over directions, and the single index and the reflectance follow from the mean electronic permittivity. The principal indices are listed lowest first, and the birefringence is their spread.", "Tensors have x along a and y in the plane of a and b, and a Born tensor is that of the atom at its site's listed position, with a row for each direction of the field. An element's sites are numbered in the structure's order.", "The listed frequencies are harmonic, at Γ and transverse, with each degenerate set given once. Stability away from Γ wasn't calculated.", "The remaining notes are on the crystal's structure and ground state.", "r²SCAN puts Cu's and Ag's filled d levels too high, so such a compound's gap is typically 0.6 to 1.1 eV too narrow, and can close."], "caution": "Some of these results are doubtful; see the notes after them.", "values": {"static_permittivity": 16.6, "electronic_permittivity": 7.07, "ionic_permittivity": 9.5, "refractive_index": 2.66, "principal_refractive_indices": [2.563, 2.701, 2.708], "birefringence": 0.145, "reflectance_below_the_gap": 0.205, "electronic_polarisability_Å3_per_formula_unit": 22.3, "static_permittivity_tensor": [[15.8, 0, 0], [0, 14.1, 0], [0, 0, 19.8]], "electronic_permittivity_tensor": [[7.33, 0, 0], [0, 6.57, 0], [0, 0, 7.29]], "born_charges_e": [{"site": "Ca", "mean": 2.87, "tensor": [[2.81, 0, 0], [0, 3.36, 0], [0, 0, 2.46]]}, {"site": "Y", "mean": 3.73, "tensor": [[4.32, 0, 0], [0, 2.43, 0.29], [0, 0.47, 4.46]]}, {"site": "Cu", "mean": 0.4, "tensor": [[0.47, 0, 0], [0, 0.5, 0], [0, 0, 0.24]]}, {"site": "Se1", "mean": -2.36, "tensor": [[-2.15, 0, 0], [0, -2.06, 0], [0, 0, -2.88]]}, {"site": "Se2", "mean": -2.32, "tensor": [[-2.72, 0, 0], [0, -2.11, 0.35], [0, 0.5, -2.14]]}], "infrared_active_frequencies_cm-1": [55, 77, 92, 97, 125, 130, 140, 151, 156, 156, 167, 173, 173, 200, 203, 218], "permittivity_that_each_adds": [0.57, 0.02, 0.48, 0.3, 1.38, 0.0, 0.45, 0.8, 1.63, 0.21, 2.59, 0.03, 0.84, 0.08, 0.0, 0.13], "other_optical_frequencies_cm-1": [63, 64, 73, 73, 110, 110, 132, 134, 149, 150, 152, 163, 171, 176, 184, 191, 192], "highest_polar_longitudinal_frequency_cm-1": 243}, "structure": {"cell": {"a": 3.994, "b": 13.166, "c": 10.63}, "sites": [["Ca", "4c", 0, 0.2432, 0.25], ["Y", "4a", 0, 0, 0], ["Cu", "4c", 0, 0.5245, 0.25], ["Se", "4c", 0, 0.9126, 0.25], ["Se", "8f", 0, 0.3579, 0.5735]], "relaxed_in": "r²SCAN", "starting_structure": "a calculated one, made by putting other elements into a structure from the Materials Project or the Crystallography Open Database and relaxing it with the learned potential PET-OMat"}, "ground_state": {"method": "r²SCAN", "program": "dft", "energy_above_hull_meV_per_atom": 0, "magnetic_order": "none"}, "notes_on_the_results": {"notes": ["The k-mesh may be coarse for the vibrations. It wasn't refined further, since a small error in their forces would change the static permittivity by under 4%.", "Of the 9.50 that the ions add to the mean permittivity, 2.59 comes from the vibration at 167 cm⁻¹ (kinetic energy 41% Se, 34% Ca and 21% Y), 1.63 from that at 156 cm⁻¹ (40% Se, 38% Y and 22% Cu) and 1.38 from that at 125 cm⁻¹ (67% Ca and 26% Se). The lowest vibration that adds 0.1 or more is at 55 cm⁻¹ (43% Se, 32% Y and 22% Ca), and adds 0.57. The polar vibrations' mean frequency, weighted by what each adds and taken over inverse squares, is 123 cm⁻¹.", "The lowest optical vibration's kinetic energy is 43% Se, 32% Y and 22% Ca, and the highest one's 62% Y and 32% Se.", "The structure's symmetry forbids piezoelectricity."]}, "run_times": {"this_property": ["r²SCAN DFPT Γ-point phonons, permittivity and Born charges with their ground state (12 atoms, 81 k-points, 192-point k-mesh for the density and further k-points of its own for the field's response): 1.7 min on 16 vCPUs (AMD EPYC)."]}}